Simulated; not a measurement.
{"formula": "ZrSi2", "space_group": "Cmcm", "property": "surface energy and work function", "of": {"face": "(0 0 1)", "termination": "ZrSi2, with ZrSi2 at 1.83 Å beneath it as cut"}, "method": {"name": "r²SCAN on a slab", "program": "dft", "known_error": "In our r²SCAN tests, work functions were 0.2 eV too low on average and up to 0.7 (37 faces of 16 crystals), and five elements' mean surface energies within 21% of measurement; compounds' are untested."}, "notes": ["The surface stress is rough: in our test on one face of a metal, it went from 0.8 to 1.9 N/m with the mesh and the thickness.", "The cut breaks 21.9 Zr–Si (2.72 to 2.82 Å), 10.9 Si–Si (2.39 to 2.60 Å) and 3.6 Zr–Zr (3.65 Å) bonds per nm², for the two new faces together.", "The slab is bare and stoichiometric. A learned potential (PET-OMat) chose its cut and starting positions, from which r²SCAN relaxed it. A reconstruction may have been missed, and no other thickness was tried."], "structure": {"cell": {"a": 3.684, "b": 14.891, "c": 3.666}, "sites": [["Zr", "4c", 0, 0.106, 0.25], ["Si", "4c", 0, 0.4484, 0.25], ["Si", "4c", 0, 0.7498, 0.25]], "relaxed_in": "r²SCAN", "starting_structure": "a measured one from the Crystallography Open Database", "slab": {"atoms": 24, "thickness_A": 14.7, "surface_cell": {"a": 3.68, "b": 7.67, "gamma": 76.1}}}, "values": {"surface_energy_J_per_m2": 1.53, "work_function_eV": 4.38, "tensile_surface_stress_averaged_over_directions_N_per_m": 1.8, "outer_atoms_move_out_from_slab_middle_A": {"Zr": -0.07, "Si": {"least": -0.11, "greatest": 0.13}}}, "measured": ["Measured on ZrSi2 (Cmcm): work function 3.95 eV."], "ground_state": {"method": "r²SCAN", "program": "dft", "energy_above_hull_meV_per_atom": 0, "magnetic_order": "none"}, "notes_on_the_results": {"notes": ["Another cut of this face gives 1.58 J/m²."]}, "run_times": {"this_property": ["The learned potential PET-OMat, screening and relaxations of candidate slabs, 3 runs (at most 112 atoms): from 27 s (1 face) to 2.1 min (14 faces) on 16 vCPUs, summing to 3.2 min.", "r²SCAN relaxation in a fixed cell, 4 runs (cell with vacuum): from 10 s (12 atoms, 100 k-points, 3 steps) to 2.8 min (30 atoms, 50 k-points, 5 steps) on 16 vCPUs (AMD EPYC), summing to 7.9 min.", "r²SCAN single point, 8 runs: from 6 s (6 atoms, 2,025 k-points) to 93 s (48 atoms, 60 k-points, cell with vacuum) on 16 vCPUs, summing to 3.5 min.", "Together these used 3.9 vCPU-hours.", "These runs were for 4 cuts of its faces together."]}}